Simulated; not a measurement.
{"formula": "Bi2RhSe4Br", "space_group": "C2/m", "property": "relaxed structure and formation energy", "method": {"name": "r²SCAN+rVV10", "program": "dft", "known_error": "On layered crystals in our tests, it missed measured formation enthalpies by 0.08 eV per atom and volumes by 1.9% on average. Its competing phases and elements may have used any of our builds. Put on one zero, their energies agreed within 0.13 meV per atom in nine of ten, but about one magnetic run in fifty ended in another state."}, "notes": ["The values with spin–orbit coupling rest on a further run, with no atom moved. All the others leave it out. In our tests on four compounds of Pb, formation energies lay 0.12 eV per atom below measured enthalpies on average without the coupling, and 0.03 below with it.", "The hull is built from a list of measured and predicted phases of these elements, in the same method. Most of those were relaxed by a learned potential and then loosely by DFT, which in a few left the potential's cell as it was.", "In our tests the cohesive energies of 22 transition metals missed by 0.4 eV per atom on average, and a compound carries its elements' errors in proportion.", "Without spin–orbit coupling, which lowers free atoms of Tl, Pb, Bi and Po, the cohesive energy is too high.", "A label such as Se1 counts that element's sites, in the structure's order.", "Our list of phases has no other structure of this formula, so none was compared.", "Without spin–orbit coupling, the gap in r²SCAN+rVV10 of a compound of Pb, Bi or Po can be far wider than the real one, as it is in PbTe and Bi₂Te₃."], "caution": "Some of these results are doubtful; see the notes after them.", "values": {"formation_energy_eV_per_atom": -0.509, "energy_above_hull_meV_per_atom": 33, "cohesive_energy_eV_per_atom": 3.41, "band_gap_eV": 0.5, "gap_is_direct": false, "least_direct_gap_eV": 0.68, "density_g_per_cm3": 7.41, "volume_Å3_per_atom": 25.66, "magnetic_order": "none", "formation_energy_with_spin_orbit_eV_per_atom": -0.453, "band_gap_with_spin_orbit_eV": 0.42, "least_direct_gap_with_spin_orbit_eV": 0.54, "dimensions_of_bonding": 2, "is_polar": false, "nearest_neighbours_Å": {"Rh–Se": 2.53, "Bi–Se": 2.77, "Bi–Br": 3.19}, "neighbours": {"Bi": "5 Se (2 at 2.77, 1 at 2.80 and 2 at 3.26 Å) and 2 Br at 3.19 Å", "Rh": "6 Se at 2.53 Å [RhSe₆ octahedron, angles 79 to 101°]", "Se1": "1 Rh at 2.53 Å and 2 Bi at 2.77 Å", "Se2": "2 Rh at 2.53 Å (101° apart) and 3 Bi (1 at 2.80 and 2 at 3.26 Å)", "Br": "4 Bi at 3.19 Å"}, "shortest_distances_of_other_pairs_Å": {"Bi–Bi": 3.91, "Rh–Rh": 3.91, "Bi–Rh": 3.95}, "lowest_mixture_of_other_formulas": [{"formula": "BiSeBr", "space_group": "Pnma", "share_of_atoms": 0.375, "formation_energy_eV_per_atom": -0.633, "structure_is_from": "the Materials Project"}, {"formula": "RhSe2", "space_group": "Pnma", "share_of_atoms": 0.3, "formation_energy_eV_per_atom": -0.525, "structure_is_from": "the Materials Project"}, {"formula": "Bi2Se3", "space_group": "R-3m", "share_of_atoms": 0.25, "formation_energy_eV_per_atom": -0.439, "structure_is_from": "the Materials Project"}, {"formula": "BiRhSe", "space_group": "P2_13", "share_of_atoms": 0.075, "formation_energy_eV_per_atom": -0.496, "structure_is_from": "the Materials Project"}], "energy_above_that_mixture_meV_per_atom": 33}, "structure": {"cell": {"a": 12.205, "b": 3.912, "c": 9.553, "beta": 115.8}, "sites": [["Bi", "4i", 0.1966, 0, 0.7464], ["Rh", "2a", 0, 0, 0], ["Se", "4i", 0.1541, 0, 0.2825], ["Se", "4i", 0.388, 0, 0.0458], ["Br", "2d", 0, 0.5, 0.5]], "relaxed_in": "r²SCAN+rVV10", "before_relaxation": {"source": "a calculated one, made by putting other elements into a structure from the Materials Project or the Crystallography Open Database and relaxing it with the learned potential PET-OMat", "space_group": "C2/m", "cell": {"a": 12.321, "b": 3.918, "c": 10.334, "beta": 117.47}, "sites": [["Bi", "4i", 0.1889, 0, 0.755], ["Rh", "2a", 0, 0, 0], ["Se", "4i", 0.1577, 0, 0.2651], ["Se", "4i", 0.3873, 0, 0.0411], ["Br", "2d", 0, 0.5, 0.5]]}}, "notes_on_the_results": {"notes": ["DFT reaches this structure both by itself and after a learned potential has taken the relaxation's first steps. No distortion of lower symmetry was looked for, except any that an order of spins or orbitals brings, so the crystal may be unstable against one.", "With a gap as narrow as this crystal's, r²SCAN+rVV10 can put the wrong valley lowest, as it does in Ge.", "Through its 5 Se and 2 Br, Bi shares faces with 2 Bi, edges with 3 Bi and 3 Rh, and corners with 2 Bi and 2 Rh. Through its 6 Se, Rh shares edges with 6 Bi and 2 Rh, and corners with 4 Bi.", "The strongest bonds, judged by their lengths, form layers, and the shortest contact between those is Bi–Se at 3.26 Å.", "The formation energy is relative to rhombohedral Bi, fcc Rh, trigonal Se and solid Br₂.", "No moments survive from a start with parallel spins.", "The band gap is indirect, from the zone-boundary point k = (1, 0, −0.5) to Γ. The least direct gap lies at Γ. Here k is in the reciprocal axes of the conventional cell.", "Spin–orbit coupling changes the gap by at most a third, and on average narrows the direct gaps by under a third of the least one, so the bands are taken not to be inverted by it."]}, "run_times": {"relaxation_and_ground_state": ["r²SCAN+rVV10 single point, 4 runs (8 atoms): from 11 s (81 k-points) to 35 s (240 k-points) on 4 vCPUs (Intel Xeon), summing to 74 s.", "r²SCAN+rVV10 single point (8 atoms, 240 k-points): 11 s on 16 vCPUs (Intel Xeon).", "r²SCAN+rVV10 relaxation, 2 runs (8 atoms): 17 s (240 k-points, 5 steps) and 26 s (108 k-points, 9 steps) on 16 vCPUs (Intel Xeon).", "r²SCAN+rVV10 relaxation, 2 runs (8 atoms, 48 k-points): 18 s (4 steps) and 35 s (9 steps) on 4 vCPUs (Intel Xeon).", "r²SCAN+rVV10 single point with band energies (8 atoms, 120 k-points, bands at 197 k-points): 16 s on 16 vCPUs (Intel Xeon).", "r²SCAN+rVV10 single point with band energies (8 atoms, 120 k-points, bands at 10 k-points): 18 s on 4 vCPUs (Intel Xeon).", "r²SCAN+rVV10+SOC single point with band energies, 2 runs (8 atoms, 81 k-points): 18 s (bands at 12 k-points) and 21 s (with a search for the band edges over many further k-points) on 16 vCPUs (Intel Xeon).", "Together these used 39 vCPU-minutes."]}}